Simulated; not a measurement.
{"formula": "Pb8Zr5Ti3O24", "space_group": "Pm", "property": "band gap under pressure", "method": {"name": "r²SCAN, from cells of slightly less and more volume with the shape and atoms relaxed, at 0 K", "program": "dft", "known_error": "In our tests of r²SCAN on nine mostly stiff crystals without moments, the gap's dE/d ln V was on average 1.0 eV from the measured one and its dE/dP 7 meV per GPa, though a soft crystal's error per GPa can be many times that."}, "notes": ["The slopes leave out spin–orbit coupling, which can change them.", "The remaining notes are on the crystal's structure and ground state.", "The gap in r²SCAN is typically 20 to 30% too narrow, by our tests.", "With spin–orbit coupling a gap in r²SCAN is usually too narrow, so it needn't be nearer the real one than the gap without."], "caution": "Some of these results are doubtful; see the notes after them.", "structure": {"cell": {"a": 8.186, "b": 8.097, "c": 8.428, "beta": 91}, "sites": [["Pb", "2c", 0, 0.2483, 0], ["Pb", "2c", 0.035, 0.2499, 0.53], ["Pb", "2c", 0.487, 0.251, 0.5117], ["Pb", "2c", 0.5142, 0.2606, 0.0222], ["Zr", "1a", 0.2794, 0, 0.2342], ["Zr", "1a", 0.7714, 0, 0.7322], ["Zr", "1a", 0.7816, 0, 0.2421], ["Zr", "1b", 0.7731, 0.5, 0.7322], ["Zr", "1b", 0.7842, 0.5, 0.2432], ["Ti", "1a", 0.2805, 0, 0.7485], ["Ti", "1b", 0.2737, 0.5, 0.2426], ["Ti", "1b", 0.2797, 0.5, 0.7532], ["O", "1a", 0.0356, 0, 0.2171], ["O", "1a", 0.0538, 0, 0.6993], ["O", "1a", 0.2778, 0, 0.9596], ["O", "1a", 0.3065, 0, 0.4713], ["O", "1a", 0.5244, 0, 0.7214], ["O", "1a", 0.5343, 0, 0.1887], ["O", "1a", 0.7831, 0, 0.4779], ["O", "1a", 0.8152, 0, 0.9694], ["O", "1b", 0.0485, 0.5, 0.2211], ["O", "1b", 0.0538, 0.5, 0.7019], ["O", "1b", 0.2849, 0.5, 0.9615], ["O", "1b", 0.3024, 0.5, 0.4564], ["O", "1b", 0.5241, 0.5, 0.7171], ["O", "1b", 0.533, 0.5, 0.1964], ["O", "1b", 0.7887, 0.5, 0.4784], ["O", "1b", 0.8102, 0.5, 0.9712], ["O", "2c", 0.2869, 0.2515, 0.7074], ["O", "2c", 0.302, 0.2596, 0.2118], ["O", "2c", 0.7871, 0.2508, 0.196], ["O", "2c", 0.8184, 0.2501, 0.7211]], "relaxed_in": "r²SCAN", "starting_structure": "a calculated one from the Open Quantum Materials Database"}, "values": {"gap_slope_with_pressure_meV_per_GPa": null, "gap_slope_with_log_volume_eV": null, "least_direct_gap_slope_with_log_volume_eV": null, "hydrostatic_bulk_modulus_GPa": 109}, "ground_state": {"method": "r²SCAN", "program": "dft", "energy_above_hull_meV_per_atom": 35, "band_gap_eV": 2.95, "band_gap_with_spin_orbit_eV": 2.78, "magnetic_order": "none"}, "notes_on_the_results": {"notes": ["With 2% less and more volume (steps of 0.02 in ln V), and the shape and atoms relaxed, the pressure changes by +2.34 and −2.03 GPa, which is a bulk modulus of 109 GPa. Each 1% of volume changes a by 0.25%, b by 0.13% and c by 0.61%, and the angles too.", "The r²SCAN gap changes by −14 meV when squeezed and by +3 meV when stretched. Those make no single slope. The squeezed side alone gives a dE/d ln V of 0.71 eV and the stretched side 0.13, and neither counts as a result.", "The least direct gap is given no slope, since the cell folds the bands of a smaller one.", "Its elastic constants didn't settle whether the structure is mechanically stable, and these results are for it with its symmetry kept.", "The remaining notes are on the crystal's structure and ground state.", "The ground state's band edges weren't searched for again with spin–orbit coupling, so its gap with that may be too wide."]}, "run_times": {"this_property": ["r²SCAN relaxation in a fixed cell, 9 runs (40 atoms, 90 k-points): from 91 s (4 steps) to 2.7 min (6 steps) on 16 vCPUs (AMD EPYC), summing to 19 min.", "r²SCAN single point with band energies, 3 runs (40 atoms, 3×3×3 k-mesh, bands at 44 k-points): 25 to 33 s each on 16 vCPUs (AMD EPYC), summing to 89 s.", "Together these used 5.4 vCPU-hours."]}}